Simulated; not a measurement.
{"series": "Sb on Al's site in AlN, at each charge, as a scatterer of heat", "what_changes": "the charge", "about": "These values are gathered from the members' own records, and the series may have further members that aren't given here. A pair of members is compared in the methods that have both. The methods disagree on it if two put it in opposite orders, each by more than any stated margin, and it's otherwise too close to tell if one is within that margin. Signs are counted likewise. A percentage is null where the mean size is within the margin. Agreement between methods doesn't show that they're right.", "quantities": [{"quantity": "the thermal resistivity that 1e20 defects per cm³ add at 300 K, in m K/kW", "methods_and_checks": ["Each value is from VASP's force constants in that method, our T-matrix for one defect, and phono3py's Boltzmann equation, with our own sum over the three lowest branches. HSE06 and PBEsol take part of their force constants from r²SCAN, so the three aren't independent. Scattering by free carriers is left out, and for dopants that give them the measured added resistivity is typically four times r²SCAN's. For other impurities r²SCAN's is typically off by a factor of 1.6, either way. Both missed our pass mark of 1.5. Defects nearly always lower the conductivity, so the tally of signs says little here."], "members": [{"member": "a charge of +2", "r²SCAN": 5.2, "HSE06": 5.2, "PBEsol": 5.64}, {"member": "a charge of 0", "r²SCAN": 7.16, "HSE06": 7.21, "PBEsol": 7.84}, {"member": "a charge of −2", "r²SCAN": 9.68, "HSE06": 9.76, "PBEsol": 10.6}], "agreement": {"all methods": {"on_each_member's_sign": {"agree": 3, "disagree": 0}, "on_each_pair's_order": {"agree": 3, "disagree": 0}}, "HSE06 against r²SCAN": {"on_each_member's_sign": {"agree": 3, "disagree": 0}, "on_each_pair's_order": {"agree": 3, "disagree": 0}, "mean_difference": 0.0433, "mean_absolute_difference_as_percent_of_the_mean_size": 0.6, "mean_absolute_difference_in_changes_between_members_as_percent_of_their_mean_size": 1.8}, "PBEsol against r²SCAN": {"on_each_member's_sign": {"agree": 3, "disagree": 0}, "on_each_pair's_order": {"agree": 3, "disagree": 0}, "mean_difference": 0.68, "mean_absolute_difference_as_percent_of_the_mean_size": 9.3, "mean_absolute_difference_in_changes_between_members_as_percent_of_their_mean_size": 10.7}}}, {"quantity": "the fall in the conductivity, as a mean over directions, at 300 K with 1e20 defects per cm³, in per cent", "methods_and_checks": ["Each value is from VASP's force constants in that method, our T-matrix for one defect, and phono3py's Boltzmann equation, with our own sum over the three lowest branches. HSE06 and PBEsol take part of their force constants from r²SCAN, so the three aren't independent. Scattering by free carriers is left out, and for dopants that give them the measured added resistivity is typically four times r²SCAN's. For other impurities r²SCAN's is typically off by a factor of 1.6, either way. Both missed our pass mark of 1.5. Defects nearly always lower the conductivity, so the tally of signs says little here."], "members": [{"member": "a charge of +2", "r²SCAN": 63.8, "HSE06": 63.5, "PBEsol": 63.5}, {"member": "a charge of 0", "r²SCAN": 70.8, "HSE06": 70.7, "PBEsol": 70.7}, {"member": "a charge of −2", "r²SCAN": 76.6, "HSE06": 76.5, "PBEsol": 76.6}], "agreement": {"margin": 1.0, "all methods": {"on_each_member's_sign": {"agree": 3, "disagree": 0}, "on_each_pair's_order": {"agree": 3, "disagree": 0}}, "HSE06 against r²SCAN": {"on_each_member's_sign": {"agree": 3, "disagree": 0}, "on_each_pair's_order": {"agree": 3, "disagree": 0}, "mean_difference": -0.167, "mean_absolute_difference_as_percent_of_the_mean_size": 0.2, "mean_absolute_difference_in_changes_between_members_as_percent_of_their_mean_size": 1.6}, "PBEsol against r²SCAN": {"on_each_member's_sign": {"agree": 3, "disagree": 0}, "on_each_pair's_order": {"agree": 3, "disagree": 0}, "mean_difference": -0.133, "mean_absolute_difference_as_percent_of_the_mean_size": 0.2, "mean_absolute_difference_in_changes_between_members_as_percent_of_their_mean_size": 2.3}}}, {"quantity": "the guest's mean stiffness against being moved alone, as a change in per cent from that of the atom that it replaces", "methods_and_checks": ["Each value is from VASP's force constants in that method, our T-matrix for one defect, and phono3py's Boltzmann equation, with our own sum over the three lowest branches. HSE06 and PBEsol take part of their force constants from r²SCAN, so the three aren't independent. Scattering by free carriers is left out, and for dopants that give them the measured added resistivity is typically four times r²SCAN's. For other impurities r²SCAN's is typically off by a factor of 1.6, either way. Both missed our pass mark of 1.5."], "members": [{"member": "a charge of +2", "r²SCAN": 55.0, "HSE06": 64.0, "PBEsol": 55.0}, {"member": "a charge of 0", "r²SCAN": -15.0, "HSE06": -9.0, "PBEsol": -17.0}, {"member": "a charge of −2", "r²SCAN": -32.0, "HSE06": -29.0, "PBEsol": -33.0}], "agreement": {"margin": 2.0, "all methods": {"on_each_member's_sign": {"agree": 3, "disagree": 0}, "on_each_pair's_order": {"agree": 3, "disagree": 0}}, "HSE06 against r²SCAN": {"on_each_member's_sign": {"agree": 3, "disagree": 0}, "on_each_pair's_order": {"agree": 3, "disagree": 0}, "mean_difference": 6.0, "mean_absolute_difference_as_percent_of_the_mean_size": 17.6, "mean_absolute_difference_in_changes_between_members_as_percent_of_their_mean_size": 6.9}, "PBEsol against r²SCAN": {"on_each_member's_sign": {"agree": 3, "disagree": 0}, "on_each_pair's_order": {"agree": 3, "disagree": 0}, "mean_difference": -1.0, "mean_absolute_difference_as_percent_of_the_mean_size": 2.9, "mean_absolute_difference_in_changes_between_members_as_percent_of_their_mean_size": 2.3}}}]}